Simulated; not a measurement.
{"formula": "LiMgIrO4", "space_group": "Imma", "property": "band gap", "method": {"name": "HSE06, without phonons or spin–orbit coupling", "program": "dft", "known_error": "In our one test on a magnet of a 4d or 5d metal HSE06's gap was about 2 eV wider than the measured one, and in 44 magnetic insulators of 3d metals it missed by 0.7 eV on average."}, "notes": ["Whether the gap is direct is judged in the zone of the magnetic cell, which is twice as large as the crystal's primitive cell and folds its bands.", "Spin–orbit coupling, which is left out, may change this gap.", "An atomic sphere holds only a third to three quarters of a 4d or 5d ion's spin.", "The remaining notes are on the crystal's structure and ground state.", "The magnetic orders were compared without spin–orbit coupling, which is strong on Ir, and can change which is lowest.", "r²SCAN can choose the wrong magnetic order, or give one to a crystal that really has none."], "caution": "The crystal's structure or ground state is in some doubt; see the notes after the results.", "structure": {"cell": {"a": 5.998, "b": 6.164, "c": 8.308}, "sites": [["Li", "4e", 0, 0.25, 0.6379], ["Mg", "4c", 0.25, 0.25, 0.25], ["Ir", "4a", 0, 0, 0], ["O", "8h", 0, 0.0207, 0.2288], ["O", "8i", 0.217, 0.25, 1.0004]], "relaxed_in": "r²SCAN", "starting_structure": "a calculated one, made by putting other elements into a structure from the Materials Project or the Crystallography Open Database and relaxing it with the learned potential PET-OMat"}, "values": {"band_gap_eV": 1.95, "gap_type": "indirect", "least_direct_gap_eV": 2.15, "band_gap_with_spin_orbit_eV": null, "sizes_of_the_largest_moments_within_atomic_spheres_μB": {"Ir": 0.88, "O": 0.25}}, "ground_state": {"method": "r²SCAN", "program": "dft", "energy_above_hull_meV_per_atom": 22, "band_gap_eV": 0.72, "band_gap_with_spin_orbit_eV": 0.5, "magnetic_order": "antiferromagnetic"}, "notes_on_the_results": {"notes": ["HSE06 with spin–orbit coupling isn't set up here for magnets. The change that the coupling makes in r²SCAN would leave a gap of 1.73 eV, but what it does to this partly filled shell there needn't hold in HSE06.", "The remaining notes are on the crystal's structure and ground state.", "By the formula's charges, its Ir has four 5d electrons, and in an octahedron spin–orbit coupling usually leaves such an ion with no moment (J = 0). So the real crystal may well have no moments on Ir, and no order of them. In our tests K₂OsBr₆ and Ba₂YIrO₆ kept their moments even with the coupling, though both are really non-magnetic (Warzanowski et al., doi:10.1103/PhysRevB.108.125120, 2023; and Hammerath et al., arXiv:1707.06027, 2017)."]}, "run_times": {"this_property": ["HSE06 single point with band energies (28 atoms, 24 k-points, bands at 5 k-points, spin-polarised): 33 s on 16 vCPUs (AMD EPYC)."]}}